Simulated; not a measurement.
{"subject": "Segregation of Ag in place of Rh to the Σ5 (310)[001] symmetric tilt boundary of RhAl (CsCl type)", "series": ["Guests in place of Rh at the Σ5 (310)[001] symmetric tilt boundary of RhAl (CsCl type), in which the guest changes", "Ag in place of Rh at the grain boundaries of RhAl (CsCl type), in which the boundary changes"], "method": "Plane-wave PAW r²SCAN, at a cutoff of 450 eV, with no spin–orbit coupling, zero-point energy or entropy. The periodic cell has 156 sites and one guest for every 0.84 nm² of the boundary, 8.9 Å from its images. Its size is fixed, and its second boundary, whose atoms are held, is 12.7 Å away. The learned potential PET-MAD proposed forms at the boundary from 34 starts. r²SCAN relaxed 4 of those forms, mostly the likeliest to be lowest. The perfect crystal, in a cell of 128 sites, was searched likewise. Throughout, the perfect crystal included, the guest replaces one Rh atom. It may prefer another sort of site, which isn't compared here. A guest beside a vacancy wasn't tried, and a large one may lie lower there. Relaxations ran to 0.015 eV/Å, looser than the program's default, on 5 k-points with a Gaussian smearing of 0.25 eV. Each energy is a single point on 27 k-points, at a smearing of 0.15 eV, with a search for lower electronic states, extrapolated to no smearing. In those the program solves a few k-points and interpolates to the rest, which isn't its default, and the search's trials take a coarser mesh. The other cells' meshes are about as dense. The other methods are such single points on r²SCAN's lowest structures, scaled to their own volume of RhAl: PBEsol (360 eV, lengths × 0.9977) and RPBE (360 eV, lengths × 1.0142). Neighbours are an element's atoms up to 1.25 times as far as its nearest. A Bader charge is left out where the program warned that the basins are ill-defined. A segregation energy is a form's energy less that of the guest's lowest form in the perfect crystal, so a negative one means that the boundary binds it. Whether the guest would dissolve or precipitate isn't tested.", "known_errors": "In our tests on 6 cases in conducting compounds, twice the area moved the lowest segregation energy by 0.03 eV on average (3% of the mean size, and at most 0.05 eV), and the change in the work of separation by 0.02 eV on average (2% of the mean size, and at most 0.03 eV). Harder searches on other potentials found a form over 0.05 eV lower, in the bulk or at the boundary, in 1 of 20 random cases, and on the faces in 1 of 20. The wider cells were of NiAl, RuAl and TiN, the searches were in those, ZrN and TaN, and neither had a silicide or an antisite.", "lab_check": "Too few measurements could be compared to pass or fail our segregation energies in conducting compounds. Against the only one, a loosely measured free energy in NiAl, r²SCAN bound the guest too strongly, by 438% of the measured size.", "clean_boundary": {"method": "r²SCAN", "crystal": "CsCl type", "sigma": 5, "disorientation_deg": 36.87, "energy_J_m2": 1.503, "excess_volume_A": 0.47, "work_of_separation_J_m2": 3.5, "roomiest_hole_radius_A": 2.24, "roomiest_hole_radius_in_the_bulk_A": 1.67, "repeat_in_coincidence_cells": 1, "found_by": "A search of 1,000 trials on interatomic potentials, ranked by the learned PET-MAD, varied the grains' slide, the boundary's number of atoms and its repeat, at the crystal's composition. r²SCAN relaxed the lowest candidates, and this is the lowest of those that ended soundly, or the simplest that ties with it."}, "in_the_perfect_crystal": [{"form": "in place of Rh", "r²SCAN": {"site_without_the_guest": {"neighbours": "8 Al at a mean 2.58 Å and 6 Rh at a mean 2.98 Å", "Voronoi_volume_A3": 13.2}, "guest_to_neighbours_A": {"Al": [2.64, 2.64, 2.64, 2.64, 2.64, 2.64, 2.64, 2.64], "Rh": [2.98, 2.98, 2.98, 2.98, 2.98, 2.98]}, "guest_Voronoi_volume_A3": 13.9, "largest_move_of_the_host_A": 0.06, "guest_Bader_charge_e": -1.13}}], "at_the_boundary": [{"form": "in place of Rh, 1.3 Å from the plane", "such_places_per_nm2": 7.13, "r²SCAN": {"site_without_the_guest": {"neighbours": "6 Al at a mean 2.56 Å and 5 Rh at a mean 2.87 Å", "Voronoi_volume_A3": 14.3}, "guest_to_neighbours_A": {"Al": [2.59, 2.59, 2.6, 2.6, 2.82, 2.82], "Rh": [2.59, 2.89, 2.94, 2.94, 2.94, 3.2]}, "guest_Voronoi_volume_A3": 15.5, "largest_move_of_the_host_A": 0.14, "segregation_energy_eV": -1.45}}, {"form": "in place of Rh, on the plane (the roomiest site)", "such_places_per_nm2": 3.56, "r²SCAN": {"site_without_the_guest": {"neighbours": "8 Al at a mean 2.66 Å and 6 Rh at a mean 3.14 Å", "Voronoi_volume_A3": 15.0}, "guest_off_that_site_A": 0.36, "guest_to_neighbours_A": {"Al": [2.69, 2.69, 2.69, 2.69, 2.89, 2.89, 2.89, 2.89], "Rh": [2.96, 2.96, 2.97, 2.97, 3.29, 3.29]}, "guest_Voronoi_volume_A3": 16.4, "largest_move_of_the_host_A": 0.15, "segregation_energy_eV": -1.09}}, {"form": "in place of Rh, 2.1 Å from the plane", "such_places_per_nm2": 7.13, "r²SCAN": {"site_without_the_guest": {"neighbours": "8 Al at a mean 2.61 Å and 5 Rh at a mean 2.98 Å", "Voronoi_volume_A3": 13.9}, "guest_to_neighbours_A": {"Al": [2.63, 2.63, 2.71, 2.71, 2.71, 2.71, 2.79, 2.79], "Rh": [2.83, 2.95, 2.95, 3.06, 3.12]}, "guest_Voronoi_volume_A3": 15.3, "largest_move_of_the_host_A": 0.15, "segregation_energy_eV": -0.77}}, {"form": "in place of Rh, 3.1 Å from the plane (the tightest site)", "such_places_per_nm2": 7.13, "r²SCAN": {"site_without_the_guest": {"neighbours": "8 Al at a mean 2.58 Å and 6 Rh at a mean 3.01 Å", "Voronoi_volume_A3": 13.3}, "guest_to_neighbours_A": {"Al": [2.6, 2.6, 2.62, 2.62, 2.69, 2.69, 2.72, 2.72], "Rh": [2.86, 2.95, 2.95, 2.97, 3.04, 3.26]}, "guest_Voronoi_volume_A3": 14.1, "largest_move_of_the_host_A": 0.11, "segregation_energy_eV": -0.32}}], "lowest_form": {"segregation_energy_eV": {"r²SCAN": -1.45, "PBEsol": -1.37, "RPBE": -1.3}, "agreement": "The methods agree on the sign. In r²SCAN, PBEsol and RPBE the boundary binds the guest. They span 0.15 eV, or 10% of the largest."}, "cohesion": {"method": "The cell is parted at a weak cut, though not the weakest, by 13 Å of vacuum, with a dipole correction, and relaxed. The change in the work of separation is the guest's energy on the faces less that in its lowest form at the boundary (Rice and Wang's measure), so a positive one strengthens it and a negative one embrittles it. This is ideal brittle parting, with no plasticity, and it matters only as far as the guest gathers there. r²SCAN relaxed 3 of the potential's forms on the faces.", "lab_check": "Too few measurements could be compared to pass or fail our changes to cohesion in conducting compounds. r²SCAN had the right sign for 0 of 2 guests that mechanical tests find to strengthen NiAl's boundaries, or for 2 of 2 with the guest left where the cut finds it. No other compound was checked.", "with_the_guest_in_its_lowest_form_on_or_just_under_either_face": {"form": "0.4 Å beneath the outermost plane of a face that ends in Al, though open to the vacuum, with one Rh site left empty on the other face", "r²SCAN": {"site_without_the_guest": {"neighbours": "4 Al at a mean 2.46 Å and 3 Rh at a mean 2.92 Å"}, "guest_to_neighbours_A": {"Rh": [2.78, 2.78, 2.81, 2.81], "Al": [2.91, 3.01, 3.25]}, "largest_move_of_the_host_A": 0.11, "guest_Bader_charge_e": -0.02, "change_in_work_function_eV": -0.14, "segregation_energy_eV": -2.61}, "change_in_work_of_separation_eV_per_guest": {"r²SCAN": -1.16, "PBEsol": -1.14, "RPBE": -1.07}, "at_this_coverage": {"r²SCAN": {"J_m2": -0.22, "percent_of_the_clean_work": -6.3}}, "agreement": "The methods agree on the sign. In r²SCAN, PBEsol and RPBE it lowers the work of this parting, which may not be the easiest. They span 0.09 eV, or 8% of the largest."}, "with_the_guest_left_where_that_cut_finds_it": "the same form"}, "structure": {"about": "The lowest form at the boundary, relaxed in r²SCAN, in Å, from the guest outwards. The boundary is normal to z.", "cell": [[8.936, 0.0, 0.0], [0.0, 9.419, 0.0], [0.0, 0.0, 25.427]], "atoms": "Ag 0.00 0.00 0.00; Al -1.56 -1.92 -0.74; Al 1.56 -1.92 -0.74; Rh 0.01 0.15 2.59; Al -1.53 0.98 -1.86; Al 1.54 0.98 -1.86; Al -1.51 1.99 1.31; Al 1.51 1.98 1.31; Rh 0.00 -0.94 -2.74; Rh 0.00 2.82 -0.83; Rh -2.94 0.06 -0.06; Rh 2.94 0.06 -0.06; Rh 0.00 -2.96 1.22; Rh -2.97 0.13 2.54; Rh 2.98 0.13 2.54; Al -1.48 -1.80 3.17; Al 1.49 -1.80 3.17; Rh 0.00 -3.70 -1.81; Rh 0.00 1.88 -3.71; Rh -2.98 -0.96 -2.78; Rh 2.98 -0.96 -2.78; Rh -2.98 2.85 -0.82; Rh 2.98 2.85 -0.82; Rh -2.98 -2.94 1.24; Rh 2.98 -2.94 1.24; Rh 0.01 2.92 3.35; Al -1.49 1.00 4.33; Al 1.50 1.00 4.33; Al -1.49 -0.02 -4.63; Al 1.49 -0.02 -4.63; Al -1.49 3.75 -2.72; Al 1.49 3.75 -2.72; Al -4.47 -1.84 -0.69; Al -1.49 -2.81 -3.71; Al 1.49 -2.81 -3.71; Al -4.47 0.94 -1.80; Al 1.48 -4.69 -0.05; Al -1.48 -4.69 -0.05; Al -4.47 1.91 1.26; Rh -2.99 -3.74 -1.83; Rh 2.99 -3.74 -1.83; Rh -2.99 1.88 -3.72; Rh 2.99 1.88 -3.72; Rh -2.98 2.91 3.35; Rh 2.99 2.91 3.35; Rh 0.00 -0.91 5.28; Al -1.49 -4.62 2.56; Al 1.50 -4.62 2.56; Rh 0.00 -3.66 4.31; Al -4.46 -1.79 3.17; Rh 0.00 -1.90 -5.60; Rh -2.97 -0.91 5.27; Rh 2.98 -0.91 5.27; Al -4.46 0.99 4.31; Rh -2.98 -3.66 4.32; Rh 2.98 -3.66 4.32; Al -4.47 3.74 -2.73; Al -4.47 -0.02 -4.64; Al -1.49 2.83 -5.60; Al 1.49 2.83 -5.60; Al -4.47 -2.81 -3.71; Al 4.47 -4.67 -0.04; Rh 0.00 1.93 6.21; Rh 0.00 0.93 -6.51; Rh 0.00 4.71 -4.61; Rh -2.98 -1.90 -5.61; Rh 2.98 -1.90 -5.61; Al -1.49 3.81 5.23; Al 1.49 3.81 5.23; Al -4.46 -4.63 2.56; Al -1.49 -2.76 6.20; Al 1.49 -2.76 6.20; Rh -2.98 1.93 6.21; Rh 2.98 1.93 6.21; Rh -2.98 0.93 -6.52; Rh 2.98 0.93 -6.52; Rh -2.98 4.70 -4.62; Rh 2.98 4.70 -4.62; Al -1.49 0.02 7.13; Al 1.49 0.02 7.13; Al -1.49 -3.81 -6.52; Al 1.49 -3.81 -6.52; Al -1.49 -0.95 -7.50; Al 1.49 -0.95 -7.50; Al -4.47 2.83 -5.61; Al -4.46 3.81 5.23; Al -4.46 -2.76 6.20; Rh 0.00 -1.87 8.11; Rh 0.00 3.77 -7.45; Al -4.46 0.02 7.13; Rh 0.00 -4.67 7.12; Al -1.49 2.86 8.09; Al 1.49 2.86 8.09; Al -1.49 1.86 -8.41; Al 1.49 1.86 -8.41; Al -4.47 -3.81 -6.52; Al -4.47 -0.95 -7.50; Rh -2.98 -1.87 8.11; Rh 2.98 -1.87 8.11; Rh -2.98 3.77 -7.45; Rh 2.98 3.77 -7.45; Rh 0.00 -2.90 -8.41; Rh -2.98 -4.67 7.12; Rh 2.98 -4.67 7.12; Rh 0.00 0.95 9.01; Rh -2.98 -2.90 -8.41; Rh 2.98 -2.90 -8.41; Rh 0.00 -0.04 -9.39; Rh -2.98 0.95 9.01; Rh 2.98 0.95 9.01; Al -4.47 2.86 8.09; Al -4.47 1.86 -8.42; Rh -2.98 -0.04 -9.39; Rh 2.98 -0.04 -9.39; Al -1.49 -3.78 9.02; Al 1.49 -3.78 9.02; Al -1.49 -0.93 10.00; Al 1.49 -0.93 10.00; Al -1.49 -1.93 -10.16; Al 1.49 -1.93 -10.16; Rh 0.00 2.75 -10.17; Rh 0.00 3.78 9.94; Al -1.49 4.66 -9.53; Al 1.49 4.66 -9.53; Al -4.47 -3.78 9.02; Rh -2.98 2.75 -10.17; Rh 2.98 2.75 -10.17; Al -4.47 -0.93 10.00; Rh -2.98 3.78 9.94; Rh 2.98 3.78 9.94; Al -1.49 1.88 10.90; Al 1.49 1.88 10.90; Al -4.47 -1.93 -10.16; Rh 0.00 -2.89 10.91; Al -4.47 4.66 -9.53; Al -1.49 0.92 -11.47; Al 1.49 0.92 -11.47; Rh -2.98 -2.89 10.91; Rh 2.98 -2.89 10.91; Rh 0.00 -0.03 11.89; Al -4.47 1.88 10.90; Rh 0.00 -3.64 -11.47; Rh -2.98 -0.03 11.89; Rh 2.98 -0.03 11.89; Al -4.47 0.92 -11.47; Rh -2.98 -3.64 -11.47; Rh 2.98 -3.64 -11.47; Al -1.49 -1.93 12.66; Al 1.49 -1.93 12.66; Rh 0.00 2.75 12.67; Al -1.49 4.66 12.02; Al 1.49 4.66 12.02; Rh -2.98 2.75 12.67; Rh 2.98 2.75 12.67; Al -4.47 -1.93 12.66; Al -4.47 4.66 12.02"}, "run_times": ["relaxations with the learned potential PET-MAD, which propose the guest's sites, 3 runs (128 to 156 atoms): 72 to 229 s each on 16 vCPUs (AMD EPYC, Intel Xeon).", "r²SCAN relaxation, 8 runs (128 to 156 atoms): 104 to 791 s each on 8 vCPUs (AMD EPYC, AMD EPYC 9755, Intel Xeon).", "r²SCAN single point, with a search for lower electronic states, in the DFT code (128 atoms): 32 s on one H100.", "r²SCAN single point, with a search for lower electronic states, in the DFT code, 7 runs (128 to 156 atoms): 274 to 2,420 s each on 16 vCPUs (AMD EPYC, Intel Xeon, Intel Xeon 6975P-C).", "PBEsol stresses of the perfect crystal, for its lattice, in the DFT code (2 atoms): 10 s on 16 vCPUs (AMD EPYC).", "PBEsol single point, with a search for lower electronic states, in the DFT code, 3 runs (128 to 156 atoms): 118 to 1,110 s each on 16 vCPUs (AMD EPYC, Intel Xeon).", "PBEsol single point, with a search for lower electronic states, in the DFT code (128 atoms): 21 s on one H100.", "RPBE stresses of the perfect crystal, for its lattice, in the DFT code (2 atoms): 8 s on 16 vCPUs (AMD EPYC).", "RPBE single point, with a search for lower electronic states, in the DFT code, 3 runs (128 to 156 atoms): 79 to 455 s each on 16 vCPUs (AMD EPYC, Intel Xeon).", "RPBE single point, with a search for lower electronic states, in the DFT code, 3 runs (128 to 156 atoms): 17 to 36 s each on one H200.", "PBEsol single point, with a search for lower electronic states, in the DFT code, 2 runs (156 atoms): 23 to 37 s each on one H200.", "r²SCAN relaxation (156 atoms): 18 s on one H200.", "r²SCAN relaxation, 4 runs (156 atoms): 220 to 742 s each on 16 vCPUs (AMD EPYC, Intel Xeon, Intel Xeon Platinum 8488C).", "r²SCAN single point, with a search for lower electronic states, in the DFT code (156 atoms): 58 s on one H200."]}